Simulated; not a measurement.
{"formula": "Mo2CuGa5", "space_group": "Cmmm", "property": "relaxed structure and formation energy", "method": {"name": "r²SCAN", "program": "dft", "known_error": "On alloys and other crystals with few anions or none in our tests, it missed measured formation enthalpies by 0.05 eV per atom and volumes by 1.5% on average. Its competing phases and elements may have used any of our builds. Put on one zero, their energies agreed within 0.13 meV per atom in nine of ten, but about one magnetic run in fifty ended in another state."}, "notes": ["A learned potential took the relaxation's first steps, and DFT finished it. No distortion of lower symmetry was looked for, except any that an order of spins or orbitals brings, so the crystal may be unstable against one.", "The hull is built from a list of measured and predicted phases of these elements, in the same method. Most of those were relaxed by a learned potential and then loosely by DFT, which in a few left the potential's cell as it was.", "In our tests the cohesive energies of 22 transition metals missed by 0.4 eV per atom on average, and a compound carries its elements' errors in proportion.", "The states at the Fermi level are averaged over about 0.1 eV.", "A label such as Mo1 counts that element's sites, in the structure's order.", "The formation energy is relative to bcc Mo, fcc Cu and α-Ga."], "structure": {"cell": {"a": 5.269, "b": 8.333, "c": 5.271}, "sites": [["Mo", "2a", 0, 0, 0], ["Mo", "2c", 0.5, 0, 0.5], ["Cu", "2b", 0.5, 0, 0], ["Ga", "2d", 0, 0, 0.5], ["Ga", "8m", 0.25, 0.25, 0.2445]], "relaxed_in": "r²SCAN", "before_relaxation": {"source": "a calculated one from the Open Quantum Materials Database", "space_group": "Cmmm", "cell": {"a": 5.309, "b": 8.398, "c": 5.31}, "sites": [["Mo", "2a", 0, 0, 0], ["Mo", "2c", 0.5, 0, 0.5], ["Cu", "2b", 0.5, 0, 0], ["Ga", "2d", 0, 0, 0.5], ["Ga", "8m", 0.25, 0.25, 0.2448]]}}, "values": {"formation_energy_eV_per_atom": -0.119, "energy_above_hull_meV_per_atom": 72, "cohesive_energy_eV_per_atom": 3.79, "band_gap_eV": 0.0, "states_at_fermi_level_per_eV_per_atom": 0.09, "unenhanced_sommerfeld_coefficient_mJ_per_K2_per_mol_of_atoms": 0.22, "density_g_per_cm3": 8.67, "volume_Å3_per_atom": 14.46, "magnetic_order": "none", "dimensions_of_bonding": 3, "is_polar": false, "nearest_neighbours_Å": {"Ga–Ga": 2.58, "Mo–Cu": 2.63, "Mo–Ga": 2.63}, "neighbours": {"Mo1": "2 Cu at 2.63 Å and 10 Ga (2 at 2.64 and 8 at 2.78 Å) [cuboctahedron]", "Mo2": "10 Ga (2 at 2.63 and 8 at 2.81 Å) and 2 Cu at 2.64 Å [cuboctahedron]", "Cu": "4 Mo (2 at 2.63 and 2 at 2.64 Å) and 8 Ga at 2.78 Å [cuboctahedron]", "Ga1": "4 Mo (2 at 2.63 and 2 at 2.64 Å) and 8 Ga at 2.81 Å [cuboctahedron]", "Ga2": "6 Ga at 2.58 to 2.81 Å, 4 Mo (2 at 2.78 and 2 at 2.81 Å) and 2 Cu at 2.78 Å [cuboctahedron]"}, "shortest_distances_of_other_pairs_Å": {"Mo–Mo": 3.73}, "lowest_mixture_of_other_formulas": [{"formula": "Mo2Cu3Ga8", "space_group": "I-43d", "share_of_atoms": 0.542, "formation_energy_eV_per_atom": -0.196, "structure_is_from": "the Materials Project"}, {"formula": "MoGa2", "space_group": "Cmcm", "share_of_atoms": 0.425, "formation_energy_eV_per_atom": -0.184, "structure_is_from": "Alexandria"}, {"formula": "Mo3Ga", "space_group": "Pm-3n", "share_of_atoms": 0.033, "formation_energy_eV_per_atom": -0.187, "structure_is_from": "the Materials Project"}], "energy_above_that_mixture_meV_per_atom": 72}, "notes_on_the_results": {"notes": ["Another structure of this formula, one from OQMD in space group P-4m2, lies 68 meV per atom below the crystal. That structure has a formation energy of −0.187 eV per atom and 14.5 Å³ per atom, and is listed with 8 atoms in its primitive cell. On its own mesh of k-points, that structure's gap is zero in r²SCAN.", "No lower state came from starting with parallel spins.", "It has no gap, as the valence and conduction bands overlap, by at least 0.61 eV."]}, "run_times": {"relaxation_and_ground_state": ["The learned potential PET-MAD, first guess at the structure, which DFT may not use (8 atoms): 14 s on 4 vCPUs (Intel Xeon).", "r²SCAN single point, 5 runs (8 atoms): from 8 s (7×7×7 k-mesh, light settings) to 25 s (720 k-points) on 4 vCPUs, summing to 68 s.", "r²SCAN relaxation (8 atoms, 300 k-points, 5 steps): 5 s on 16 vCPUs (AMD EPYC).", "r²SCAN single point with band energies, 2 runs (8 atoms, 384 k-points): 7 s (bands at 324 k-points) and 10 s (bands at 1,054 k-points) on 16 vCPUs (AMD EPYC).", "r²SCAN single point with band energies (8 atoms, 384 k-points, bands at 38 k-points): 16 s on 4 vCPUs (Intel Xeon).", "Together these used 12 vCPU-minutes."]}}